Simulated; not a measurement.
{"series": "Metals at charge +2 in porous organosilicate glass (SiCOH) with two methyl groups to three Si", "what_changes": "the metal", "about": "These values are gathered from the members' own records, and the series may have further members that aren't given here. A pair of members is compared in the methods that have both. The methods disagree on it if two put it in opposite orders, each by more than any stated margin, and it's otherwise too close to tell if one is within that margin. Signs are counted likewise. A percentage is null where the mean size is within the margin. Agreement between methods doesn't show that they're right.", "quantities": [{"quantity": "the barrier to moving 10 Å from the lowest site, in eV", "methods_and_checks": ["Plane-wave PAW DFT, at Γ, as means over one to four periodic amorphous cells. The cells were quenched by a learned potential, or built by bond switching with an assumed chemistry and annealed by one, and then relaxed by DFT. r²SCAN found the structures. The other methods are single points at its lowest sites and its one or two highest tops, and may themselves prefer others. DD-PBE0 is PBE0 with 1/ε∞ of exact exchange. The guest is one added atom, and a charge is the whole cell's. The barriers missed their check, as singly charged ions' barriers in SiO₂ and As₂Se₃ were about a quarter too low, and most other films and charges are unchecked. Cells scatter by about 20%, and barriers over 2.8 eV are usually too high, as lower chains are missed."], "members": [{"member": "Mg", "note": "r²SCAN's cells give 1.64, 1.50 and 2.57.", "r²SCAN+rVV10": 1.92, "PBEsol": 1.89, "HSE06": 1.89, "DD-PBE0": 1.98}, {"member": "Sr", "note": "r²SCAN's cells give 1.78, 1.22 and 1.01.", "r²SCAN": 1.34, "r²SCAN+rVV10": 1.38, "PBEsol": 1.4, "HSE06": 1.28, "DD-PBE0": 1.36}, {"member": "Ba", "note": "r²SCAN's cells give 1.87, 1.25 and 1.21.", "r²SCAN": 1.44, "r²SCAN+rVV10": 1.53, "PBEsol": 1.47, "HSE06": 1.34, "DD-PBE0": 1.38}]}]}